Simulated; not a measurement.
{"formula": "Ti3PdZn2", "space_group": "Pmmm", "property": "a calculation that gave no result", "of": {"calculation": "magnetocrystalline anisotropy", "settings": {"functional": "r2SCAN", "self-consistent": false}}, "method": {"name": "magnetocrystalline anisotropy, for the crystal as relaxed in r²SCAN", "program": "dft"}, "notes": ["The remaining notes are on the crystal's structure and ground state.", "r²SCAN can give a metal moments that are too large, or that the real one lacks, and can choose the wrong order."], "caution": "The crystal's structure or ground state is in some doubt; see the notes after the results.", "structure": {"cell": {"a": 2.809, "b": 3.895, "c": 8.441}, "sites": [["Ti", "1a", 0, 0, 0], ["Ti", "2q", 0, 0, 0.3326], ["Pd", "1h", 0.5, 0.5, 0.5], ["Zn", "2t", 0.5, 0.5, 0.1675]], "relaxed_in": "r²SCAN", "starting_structure": "a calculated one from the Alexandria database"}, "ground_state": {"method": "r²SCAN", "program": "dft", "energy_above_hull_meV_per_atom": 26, "magnetic_order": "antiferromagnetic"}, "notes_on_the_results": {"notes": ["The anisotropy is not settled, since the spins' response to spin–orbit coupling could not be solved.", "The remaining notes are on the crystal's structure and ground state.", "The crystal's relaxation began in space group P4/mmm with 6 atoms in the primitive cell, and didn't keep that symmetry.", "Against the structure on which the magnetic orders were first compared, the lowest one's relaxation strains the crystal by up to 19.0%."]}, "run_times": {"this_calculation": ["r²SCAN single point with force-theorem magnetic anisotropy, stopped by an error (12 atoms, 325 k-points, spin-polarised): 53 s on 16 vCPUs (Intel Xeon)."]}}